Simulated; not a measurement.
{"material": "amorphous Ge₂Sm₂O₇ on GaN", "family": "amorphous insulators on GaN and silicon carbide", "design": {"channel": "GaN", "host": "Sm", "guest": "Ge", "share": 0.5, "nitrogen": 0}, "what": "one cell of amorphous Ge₂Sm₂O₇", "formula": "Sm18Ge18O63", "method": "Quenched from the melt with the learned potential PET-MAD, which also gave the vibrations, and relaxed with its cell in r²SCAN (our DFT code). The gap with vibrations is from one snapshot, so its difference from the gap at rest is noisy. A gap is at Γ. It passes over one filled level for every 20 anions, and up to as many empty ones that are spread over fewer than ten atoms. The optical permittivity is from r²SCAN in VASP.", "check_against_measurements": {"summary": "Barriers for holes were compared with 18 photoemission values from three groups, mostly of simple oxides on GaN. A change of insulator within one group's values was 0.63 eV off, against 1.03 eV for predicting no change, but among the metal oxides alone it was hardly better than predicting no change. Barriers for electrons failed the same check (1.6 eV off, no better than no change), and oxynitrides, the interface's own dipole and the other properties are unchecked.", "properties": {"barrier for holes": {"bar": "missed, with an error in a change of 0.63 eV, where 0.5 was allowed and predicting no change gives 1.03", "least_change_taken_as_resolved": "0.65 eV"}}, "failed": {"barrier for electrons": "an error in a change of 1.63 eV, against a bar of 0.50 and 1.60 for predicting no change"}}, "known_limit": "Against 12 measured cases on GaN and SiC, ten of this method's conduction edges were within about 0.8 eV, as often high as low. MgO's was about 3 eV too low, and that of an oxide of Al and Ti 1.5 eV too high. So a change in the barrier for electrons between insulators was no better than predicting none. Where our DFT code holds a lanthanide's 4f shell in the core, it uses pslibrary's PAW files with an added f projector. That projector was set by agreement with VASP, so a repeat in VASP isn't wholly independent.", "caveats": ["The learned potential treated Sm as Y. DFT has Sm with its 4f shell in the core, so the edges leave out any 4f levels.", "By our own rule, a cell is partly crystallised if its cations' strongest Bragg peak is over half a perfect crystal's. Glassy ones have 0.15 to 0.4 of it, and some lie between.", "The hybrid's gaps of these glasses can miss those of real films by about 2 eV either way. Silica's is 9.9 eV against a measured 8.9 (Afanas'ev and Stesmans, 2000), and MgO's barriers on GaN are 2.3 eV for holes and 0.1 for electrons, against a measured 1.2 and 2.8 (Supardan and colleagues, 2019)."], "quench_ps": 14.7, "partly_crystallised": false, "density_g_cm3": 5.603, "optical_permittivity_zz": 3.362, "gap_ev": {"r2scan": 3.642, "hse06": 4.72, "dielectric_dependent_pbe0": 5.93, "dielectric_dependent_pbe0_with_vibrations": 5.577}, "cations": {"Ge": {"anions_around": 4.0, "median_bond_angstrom": 1.758}, "Sm": {"anions_around": 6.778, "median_bond_angstrom": 2.393}}, "largest_force_left_ev_angstrom": 0.06, "structure_from_learned_potential": {"lattice_angstrom": [[11.246, 0.0, 0.0], [0.0, 11.246, 0.0], [0.0, 0.0, 11.246]], "sites_fractional": [["O", 0.0769, 0.3349, 0.5415], ["Ge", 0.639, 0.2508, 0.0608], ["Ge", 0.7886, 0.0022, 0.0389], ["Ge", 0.5439, 0.0567, 0.6758], ["O", 0.6462, 0.6789, 0.1715], ["O", 0.908, 0.2959, 0.8982], ["O", 0.0635, 0.1458, 0.3326], ["Ge", 0.3944, 0.1151, 0.075], ["Ge", 0.3228, 0.7868, 0.598], ["Sm", 0.9609, 0.4359, 0.7453], ["O", 0.7641, 0.7764, 0.8339], ["O", 0.8651, 0.2781, 0.6577], ["Ge", 0.3454, 0.852, 0.9981], ["Sm", 0.9261, 0.2405, 0.2131], ["O", 0.0955, 0.0726, 0.6116], ["O", 0.6529, 0.7179, 0.6048], ["O", 0.0903, 0.1201, 0.8603], ["O", 0.1965, 0.6341, 0.901], ["Sm", 0.7224, 0.9009, 0.5356], ["O", 0.7937, 0.993, 0.7034], ["Sm", 0.7858, 0.6835, 0.0133], ["Ge", 0.9953, 0.5438, 0.2164], ["O", 0.2848, 0.3199, 0.6796], ["O", 0.7162, 0.9172, 0.3378], ["O", 0.1009, 0.5592, 0.6704], ["Sm", 0.6594, 0.5083, 0.2458], ["O", 0.8198, 0.1914, 0.3694], ["Sm", 0.6328, 0.1626, 0.3646], ["O", 0.9825, 0.8392, 0.7001], ["Ge", 0.3362, 0.5737, 0.4033], ["O", 0.9285, 0.5707, 0.8987], ["O", 0.8485, 0.5687, 0.1686], ["Sm", 0.1974, 0.7855, 0.2874], ["O", 0.2113, 0.877, 0.6548], ["O", 0.6097, 0.1736, 0.7574], ["O", 0.8822, 0.035, 0.1553], ["O", 0.6006, 0.3389, 0.9371], ["Ge", 0.046, 0.9295, 0.58], ["O", 0.9093, 0.9828, 0.4995], ["O", 0.2651, 0.7704, 0.1033], ["O", 0.0744, 0.906, 0.208], ["O", 0.4392, 0.9608, 0.0719], ["Sm", 0.2619, 0.5198, 0.7496], ["O", 0.4971, 0.0295, 0.3145], ["O", 0.5649, 0.3403, 0.388], ["O", 0.7261, 0.3204, 0.1658], ["Ge", 0.4036, 0.937, 0.39], ["O", 0.4401, 0.7415, 0.9478], ["O", 0.2537, 0.9837, 0.378], ["Ge", 0.2154, 0.1287, 0.3228], ["O", 0.528, 0.4244, 0.6436], ["O", 0.2808, 0.5834, 0.2623], ["Sm", 0.7999, 0.1706, 0.7943], ["O", 0.2388, 0.9378, 0.9258], ["O", 0.8896, 0.9907, 0.9147], ["O", 0.9844, 0.7828, 0.9918], ["O", 0.2724, 0.1254, 0.1741], ["O", 0.2633, 0.699, 0.476], ["O", 0.385, 0.6831, 0.6927], ["Ge", 0.0514, 0.6449, 0.9564], ["O", 0.6408, 0.587, 0.9092], ["O", 0.6129, 0.0659, 0.5352], ["O", 0.3716, 0.17, 0.9332], ["O", 0.2877, 0.4675, 0.5042], ["O", 0.7083, 0.8755, 0.0569], ["Sm", 0.5819, 0.8523, 0.2098], ["Sm", 0.0692, 0.9849, 0.0345], ["Sm", 0.9171, 0.8963, 0.3221], ["Sm", 0.9531, 0.1879, 0.5121], ["O", 0.0572, 0.1978, 0.0724], ["Ge", 0.8621, 0.8849, 0.7916], ["Sm", 0.2352, 0.0531, 0.759], ["O", 0.0395, 0.6534, 0.3191], ["Ge", 0.2281, 0.3236, 0.5335], ["O", 0.128, 0.3814, 0.8641], ["Ge", 0.7611, 0.6302, 0.5394], ["O", 0.7113, 0.1304, 0.9892], ["Ge", 0.0581, 0.2579, 0.9283], ["O", 0.5208, 0.188, 0.1411], ["O", 0.8435, 0.7385, 0.461], ["Ge", 0.5595, 0.4477, 0.4979], ["O", 0.0956, 0.5678, 0.0938], ["O", 0.4003, 0.1144, 0.6783], ["O", 0.7016, 0.5149, 0.4509], ["O", 0.2877, 0.229, 0.421], ["O", 0.003, 0.4033, 0.2726], ["O", 0.4071, 0.8079, 0.3031], ["Sm", 0.4525, 0.2863, 0.7803], ["O", 0.4905, 0.5677, 0.4129], ["O", 0.4308, 0.8856, 0.5354], ["O", 0.4978, 0.4903, 0.1139], ["Sm", 0.3059, 0.5838, 0.0657], ["Sm", 0.0281, 0.648, 0.5212], ["Ge", 0.541, 0.4856, 0.9656], ["O", 0.0722, 0.8332, 0.4598], ["O", 0.4045, 0.4723, 0.89], ["O", 0.5578, 0.9171, 0.7367], ["O", 0.8726, 0.5619, 0.6183], ["Sm", 0.5649, 0.7346, 0.7848]]}, "structure_after_r2scan": {"lattice_angstrom": [[11.635, -0.045, 0.223], [-0.045, 11.246, 0.156], [0.223, 0.156, 11.379]], "sites_fractional": [["O", 0.0833, 0.3496, 0.549], ["Ge", 0.6466, 0.2496, 0.0566], ["Ge", 0.7934, 0.9998, 0.0298], ["Ge", 0.5493, 0.0557, 0.6786], ["O", 0.6467, 0.6766, 0.1696], ["O", 0.9163, 0.2796, 0.9071], ["O", 0.0697, 0.1544, 0.3235], ["Ge", 0.4038, 0.1276, 0.0928], ["Ge", 0.3216, 0.7828, 0.601], ["Sm", 0.9635, 0.4352, 0.7517], ["O", 0.7669, 0.7672, 0.8265], ["O", 0.8661, 0.288, 0.6533], ["Ge", 0.3469, 0.8664, 0.998], ["Sm", 0.9303, 0.2418, 0.1863], ["O", 0.0772, 0.079, 0.592], ["O", 0.6506, 0.7029, 0.6063], ["O", 0.0862, 0.1108, 0.8438], ["O", 0.1956, 0.619, 0.9132], ["Sm", 0.7035, 0.8964, 0.5329], ["O", 0.7917, 0.9917, 0.6939], ["Sm", 0.7892, 0.6795, 0.0142], ["Ge", 0.9916, 0.5445, 0.2362], ["O", 0.2816, 0.2987, 0.6817], ["O", 0.7042, 0.9222, 0.3304], ["O", 0.1029, 0.5661, 0.6858], ["Sm", 0.6629, 0.5018, 0.2496], ["O", 0.8202, 0.1939, 0.3463], ["Sm", 0.6319, 0.1626, 0.3555], ["O", 0.9718, 0.8447, 0.6824], ["Ge", 0.3386, 0.5766, 0.41], ["O", 0.9369, 0.557, 0.9178], ["O", 0.8541, 0.5804, 0.1869], ["Sm", 0.1906, 0.7864, 0.2892], ["O", 0.21, 0.8655, 0.655], ["O", 0.6114, 0.166, 0.7632], ["O", 0.8854, 0.0301, 0.139], ["O", 0.6047, 0.3369, 0.9355], ["Ge", 0.0112, 0.9474, 0.5594], ["O", 0.8888, 0.9964, 0.483], ["O", 0.2567, 0.7831, 0.0972], ["O", 0.0684, 0.9046, 0.2034], ["O", 0.4312, 0.9706, 0.0792], ["Sm", 0.262, 0.5098, 0.7545], ["O", 0.4913, 0.0289, 0.3176], ["O", 0.5671, 0.3468, 0.3918], ["O", 0.7315, 0.3263, 0.1499], ["Ge", 0.395, 0.9343, 0.3864], ["O", 0.4413, 0.7533, 0.9585], ["O", 0.2512, 0.9845, 0.3731], ["Ge", 0.2156, 0.1343, 0.3284], ["O", 0.5246, 0.4259, 0.6457], ["O", 0.2848, 0.5829, 0.2719], ["Sm", 0.8025, 0.1675, 0.7882], ["O", 0.2536, 0.948, 0.913], ["O", 0.887, 0.9815, 0.9014], ["O", 0.9905, 0.7738, 0.9893], ["O", 0.2924, 0.1591, 0.1935], ["O", 0.2623, 0.6966, 0.4832], ["O", 0.3844, 0.6811, 0.6948], ["Ge", 0.0546, 0.6328, 0.9712], ["O", 0.6438, 0.5827, 0.9166], ["O", 0.611, 0.0768, 0.5358], ["O", 0.3872, 0.1957, 0.9592], ["O", 0.3003, 0.4638, 0.5141], ["O", 0.7119, 0.8748, 0.0502], ["Sm", 0.5759, 0.8529, 0.2038], ["Sm", 0.0738, 0.9651, 0.0191], ["Sm", 0.9047, 0.8927, 0.3126], ["Sm", 0.9495, 0.2176, 0.4881], ["O", 0.0775, 0.1821, 0.0619], ["Ge", 0.8541, 0.8825, 0.7804], ["Sm", 0.2259, 0.0499, 0.7258], ["O", 0.0394, 0.6461, 0.3385], ["Ge", 0.2284, 0.3244, 0.5407], ["O", 0.1305, 0.3717, 0.8599], ["Ge", 0.7633, 0.6256, 0.5414], ["O", 0.7167, 0.129, 0.9883], ["Ge", 0.0648, 0.2427, 0.9201], ["O", 0.5389, 0.1816, 0.1483], ["O", 0.8371, 0.7422, 0.4624], ["Ge", 0.5565, 0.4528, 0.5005], ["O", 0.0941, 0.571, 0.1141], ["O", 0.409, 0.1036, 0.6947], ["O", 0.7006, 0.5139, 0.4576], ["O", 0.2792, 0.2211, 0.437], ["O", 0.9878, 0.3983, 0.2848], ["O", 0.3983, 0.8067, 0.3017], ["Sm", 0.4536, 0.2813, 0.7869], ["O", 0.4893, 0.5727, 0.4175], ["O", 0.4241, 0.8838, 0.5302], ["O", 0.5016, 0.4827, 0.1185], ["Sm", 0.3135, 0.5892, 0.0708], ["Sm", 0.03, 0.6667, 0.5416], ["Ge", 0.5435, 0.4796, 0.9714], ["O", 0.0617, 0.8508, 0.4523], ["O", 0.4152, 0.4829, 0.894], ["O", 0.57, 0.9079, 0.7171], ["O", 0.8719, 0.5647, 0.6222], ["Sm", 0.5592, 0.7213, 0.7865]]}, "run_times": ["r²SCAN and HSE06 on the channel's crystal in our DFT code (4 atoms): 11 s on 16 vCPUs (Intel Xeon).", "melt, quench and vibrations of the glass with PET-MAD, 6 runs (99 atoms): 1,603 to 1,769 s each on 4 vCPUs (AMD EPYC).", "r²SCAN relaxation of the glass in our DFT code, 6 runs (99 atoms): 178 to 341 s each on 16 vCPUs (AMD EPYC, Intel Xeon).", "levels of the glass in our DFT code, once with HSE06 and twice with dielectric-dependent PBE0, 6 runs (99 atoms): 287 to 642 s each on 16 vCPUs (AMD EPYC, Intel Xeon).", "melt and quench of the insulator on the channel with PET-MAD, 10 runs (287 atoms): 807 to 1,542 s each on 16 vCPUs (AMD EPYC, Intel Xeon).", "r²SCAN relaxation of the stack in our DFT code, 10 runs (377 atoms): 390 to 853 s each on 16 vCPUs (AMD EPYC, Intel Xeon)."]}